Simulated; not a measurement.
{"formula": "C10H6Ag2N10O6", "space_group": "C2/c", "property": "refractive index and optical absorption", "method": {"name": "r²SCAN+rVV10 by independent particles, moved to HSE06's gap, without excitons, local fields, phonons or spin–orbit coupling", "program": "dft", "known_error": "In our tests on 54 crystals with direct gaps over 1.2 eV, it missed the refractive index measured below the gap by 3% on average, while Abbe numbers were about a quarter too high, and absorption near the edge was often only half the measured."}, "notes": ["The onsets share the error of HSE06's gap. In our tests on 80 compounds of Cu or Ag, HSE06 missed the measured gap by 0.35 eV on average, and was usually too narrow.", "Coordinates of k are in the reciprocal axes of the conventional cell.", "The remaining notes are on the crystal's structure and ground state.", "r²SCAN+rVV10 puts Cu's and Ag's filled d levels too high, so such a compound's gap is typically 0.6 to 1.1 eV too narrow, and can close."], "structure": {"cell": {"a": 11.023, "b": 9.008, "c": 15.38, "beta": 103.96}, "sites": [["Ag", "8f", 0.2267, 0.1465, 0.3695], ["C", "8f", 0.0005, 0.2782, 0.0725], ["C", "8f", 0.0014, 0.1287, 0.0347], ["C", "8f", 0.0032, 0.4442, 0.8653], ["C", "8f", 0.1019, 0.3734, 0.0789], ["C", "8f", 0.1033, 0.4602, 0.3705], ["O", "8f", 0.1235, 0.1412, 0.6492], ["O", "8f", 0.1452, 0.0687, 0.2199], ["O", "8f", 0.14, 0.1379, 0.7931], ["N", "8f", 0.0944, 0.0383, 0.4631], ["N", "8f", 0.0964, 0.0935, 0.9983], ["N", "8f", 0.0991, 0.4883, 0.6093], ["N", "8f", 0.1018, 0.3219, 0.4015], ["N", "8f", 0.1355, 0.072, 0.7215], ["H", "8f", 0.0047, 0.3309, 0.8416], ["H", "8f", 0.1853, 0.3379, 0.0594], ["H", "8f", 0.187, 0.4964, 0.3512]], "relaxed_in": "r²SCAN+rVV10", "starting_structure": "a measured one from the Crystallography Open Database"}, "values": {"refractive_index_at_long_wavelengths": 1.96, "electronic_permittivity": 3.85, "refractive_index_at_589_nm": 2.24, "refractive_index_at_589_nm_by_polarisation": {"at 40° from c": 1.94, "at 26° from a": 2.35, "along b": 2.41}, "birefringence_at_long_wavelengths": 0.391, "birefringence_at_589_nm": 0.466, "abbe_number": null, "onset_of_direct_absorption_at_1_per_μm_eV": 2.04, "onset_above_band_gap_eV": 0.09, "onset_of_direct_absorption_at_10_per_μm_eV": 3.15, "direct_absorption_at_589_nm_per_μm": 2.3, "efficiency_of_an_ideal_solar_cell_0.5_μm_thick_by_direct_absorption_percent": 21.0}, "ground_state": {"method": "r²SCAN+rVV10", "program": "dft", "energy_above_hull_meV_per_atom": 545, "magnetic_order": "none"}, "notes_on_the_results": {"notes": ["Every transition is moved up by 1.11 eV, which makes the least direct gap 1.98 eV, as in HSE06. The band gap in HSE06 is 1.95 eV, and without phonons nothing is absorbed between the two.", "The transition across r²SCAN+rVV10's least direct gap, at the zone-boundary point k = (0.5, 0.5, 0), is forbidden or nearly so: its Kane energy 2|p|²/m is under 0.01 eV. The first transition at that point whose mean Kane energy is 1 eV or more lies 2.37 eV higher.", "The polarisations' onsets lie close together: their spread, from where one reaches 1 per μm to where all do, is 0.07 eV.", "Up to 9 eV, the mean ε₂, smoothed by 0.1 eV, has 8 peaks, of which the lowest in energy and the most prominent are 1.2 at 2.3 eV, 5.3 at 4.3 eV, 2.3 at 6.3 eV and 3.5 at 7.4 eV.", "Light of 589 nm lies above the direct gap, so the index there is the real part of a complex one, which we haven't tested and which can change fast with the wavelength. The mean index doesn't rise from 656 nm to 486, where it is 2.13 and 2.05, so it has no Abbe number.", "Sunlight (AM1.5G) offers 15.8 mA/cm² above the band gap of 1.95 eV, of which a film 500 nm thick on a mirror, with no reflection at its front, absorbs 13.9. With only the radiative loss of a perfect absorber with that gap, a film's efficiency would be 21.0%. That is as uncertain as the absorption near the edge.", "The shift exceeds the gap that it corrects, so the strength of the absorption near the edge is uncertain. Local fields, which are strong in a molecule or a molecular ion, would lower the index most along its bonds, and can halve the birefringence, though they hardly changed a carbonate's."]}, "run_times": {"this_property": ["HSE06 single point with band energies (68 atoms, 16 k-points, bands at 3 k-points): 48 s on 32 vCPUs (AMD EPYC).", "r²SCAN+rVV10 single point with independent-particle optics (68 atoms, 48 k-points, 343 bands, k·p interpolation between the k-points): 72 s on 16 vCPUs (AMD EPYC).", "r²SCAN+rVV10 single point with independent-particle optics (68 atoms, 48 k-points, 1 k-point for the optics, 83 empty bands): 59 s on 16 vCPUs (AMD EPYC).", "Together these used 61 vCPU-minutes."]}}